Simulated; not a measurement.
{"formula": "BaIn2Se2S2", "space_group": "Cccm", "property": "phonon spectrum", "method": {"name": "harmonic phonons by finite displacements in r²SCAN+rVV10", "program": "The DFT code for the forces and phonopy 4.13 for the interpolation, with our own scripts for the force constants and sums", "known_error": "In our tests of r²SCAN on insulators without moments, the highest optical frequency at Γ, without any longitudinal shift, was typically 1.3% from the measured one (91 crystals) and the entropy at 298 K 1.2% (62), with nine in ten within about 6 and 4%, but one soft polar mode was 30% too low."}, "notes": ["The force constants are from frozen waves at 6 distinct wavevectors, on a superlattice that is at least 12 Å across.", "The LO–TO splitting is from Born charges and ε∞ found by perturbation theory with r²SCAN.", "The sums over the modes are given whether or not the crystal survives to each temperature, and leave out anharmonicity and thermal expansion.", "An instability between the calculated wavevectors could be missed, as could a weak one to a uniform strain.", "The Debye temperature is that of a Debye spectrum with the same mean frequency, and can lie far from the usual one, which rests on the sound waves.", "The dispersion's lines are in the reciprocal axes of the conventional cell, and run from Γ up to the wave that doubles the primitive cell. A point with * is interpolated, which is least sure for the lowest branches, and can make a real mode imaginary. At ζ = 0 the longitudinal modes have their shift for that direction.", "Wavevectors q are in the reciprocal axes of the conventional cell. After ≡ comes the shortest equivalent one.", "The remaining notes are on the crystal's structure and ground state.", "The gap in r²SCAN+rVV10 is typically 20 to 30% too narrow, by our tests."], "values": {"has_imaginary_modes": false, "highest_frequency_cm-1": 342, "optical_frequencies_at_gamma_cm-1": [41, 47, 48, 50, 50, 58, 62, 68, 74, 78, 82, 87, 100, 113, 122, 124, 129, 139, 141, 156, 158, 173, 174, 176, 177, 184, 185, 205, 220, 224, 238, 239, 239, 250, 251, 302, 303, 337, 342], "frequencies_at_zone_boundary_cm-1": {"q = (0, 0, 1/2)": [26, 26, 28, 28, 44, 44, 48, 48, 59, 59, 76, 76, 79, 79, 90, 90, 118, 118, 127, 127, 140, 140, 157, 157, 176, 176, 183, 183, 184, 184, 222, 222, 239, 239, 239, 239, 251, 251, 303, 303, 339, 339], "q = (1/2, 1/2, 0)": [29, 40, 42, 51, 54, 54, 57, 60, 63, 76, 78, 82, 84, 90, 94, 100, 104, 106, 110, 121, 123, 133, 156, 163, 164, 167, 184, 186, 200, 203, 210, 211, 215, 218, 247, 247, 248, 271, 311, 326, 332, 340], "q = (1/2, 1/2, 1/2)": [35, 43, 44, 47, 50, 51, 58, 62, 67, 75, 80, 81, 84, 91, 95, 98, 104, 106, 108, 123, 124, 130, 156, 164, 164, 169, 185, 188, 198, 200, 210, 212, 217, 219, 247, 247, 248, 271, 310, 326, 334, 337], "q = (1, 0, 0) ≡ (0, 1, 0)": [36, 45, 46, 48, 50, 50, 59, 61, 62, 64, 65, 68, 70, 98, 101, 104, 105, 112, 118, 120, 141, 145, 164, 166, 167, 169, 178, 178, 185, 186, 205, 219, 222, 230, 244, 245, 255, 255, 323, 329, 331, 337], "q = (1, 0, 1/2) ≡ (0, 1, 1/2)": [41, 41, 46, 46, 49, 49, 58, 58, 63, 63, 70, 70, 87, 87, 104, 104, 105, 105, 118, 118, 143, 143, 166, 166, 170, 170, 178, 178, 186, 186, 219, 219, 221, 221, 245, 245, 255, 255, 327, 327, 333, 333]}, "dispersion_cm-1": {"(ζ, 0, 0)": {"ζ = 0": [0, 0, 0, 41, 47, 48, 50, 50, 58, 63, 68, 74, 78, 82, 87, 100, 113, 122, 125, 129, 139, 141, 156, 158, 173, 174, 177, 184, 185, 191, 205, 220, 224, 238, 239, 250, 251, 257, 303, 327, 337, 342], "ζ = 1/2*": [36, 42, 43, 47, 49, 53, 54, 64, 67, 74, 78, 83, 83, 85, 93, 98, 104, 110, 113, 120, 123, 132, 159, 159, 166, 166, 185, 186, 200, 203, 210, 211, 215, 218, 245, 245, 260, 264, 317, 318, 333, 341], "ζ = 1": [36, 45, 46, 48, 50, 50, 59, 61, 62, 64, 65, 68, 70, 98, 101, 104, 105, 112, 118, 120, 141, 145, 164, 166, 167, 169, 178, 178, 185, 186, 205, 219, 222, 230, 244, 245, 255, 255, 323, 329, 331, 337]}, "(0, ζ, 0)": {"ζ = 0": [0, 0, 0, 41, 48, 48, 50, 50, 58, 62, 68, 74, 78, 82, 88, 100, 113, 122, 124, 139, 141, 145, 156, 158, 173, 174, 176, 177, 185, 188, 205, 220, 224, 238, 239, 246, 250, 251, 302, 328, 337, 342], "ζ = 1/2*": [27, 28, 42, 48, 49, 50, 51, 54, 57, 61, 71, 73, 76, 83, 94, 97, 109, 116, 122, 137, 140, 143, 159, 161, 171, 172, 177, 178, 185, 187, 205, 219, 223, 234, 243, 245, 252, 253, 311, 329, 334, 340], "ζ = 1": [36, 45, 46, 48, 50, 50, 59, 61, 62, 64, 65, 68, 70, 98, 101, 104, 105, 112, 118, 120, 141, 145, 164, 166, 167, 169, 178, 178, 185, 186, 205, 219, 222, 230, 244, 245, 255, 255, 323, 329, 331, 337]}, "(0, 0, ζ)": {"ζ = 0": [0, 0, 0, 41, 47, 48, 50, 50, 58, 62, 68, 74, 78, 84, 87, 100, 113, 122, 124, 129, 139, 141, 156, 158, 173, 176, 177, 184, 185, 191, 220, 224, 238, 239, 239, 240, 250, 251, 302, 303, 337, 342], "ζ = 1/4*": [13, 14, 24, 37, 40, 45, 51, 55, 55, 61, 72, 74, 77, 85, 86, 96, 114, 121, 125, 129, 139, 141, 156, 157, 176, 176, 177, 184, 185, 189, 220, 223, 238, 239, 239, 239, 250, 251, 302, 303, 338, 341], "ζ = 1/2": [26, 26, 28, 28, 44, 44, 48, 48, 59, 59, 76, 76, 79, 79, 90, 90, 118, 118, 127, 127, 140, 140, 157, 157, 176, 176, 183, 183, 184, 184, 222, 222, 239, 239, 239, 239, 251, 251, 303, 303, 339, 339]}}, "density_of_states": {"bin_width_cm-1": 20, "percent_of_modes": [0, 4, 15, 10, 8, 7, 7, 4, 8, 8, 7, 3, 8, 2, 0, 3, 6, 0]}, "mean_frequency_cm-1": 151, "mean_frequency_by_element_cm-1": {"Ba": 83, "In": 125, "Se": 137, "S": 224}, "debye_temperature_of_the_mean_frequency_K": 289, "widest_gap_cm-1": 31, "branch_groups": [{"branches": 22, "range_cm-1": [0, 145], "kinetic_energy_percent": {"In": 36, "Se": 31, "Ba": 26}}, {"branches": 16, "range_cm-1": [156, 271], "kinetic_energy_percent": {"S": 46, "Se": 32, "In": 21}}, {"branches": 4, "range_cm-1": [302, 342], "kinetic_energy_percent": {"S": 82, "In": 18}}], "zero_point_energy_meV_per_atom": 28.0, "vibrational_free_energy_meV_per_atom": {"50 K": 27, "100 K": 21, "200 K": -3, "298 K": -38, "600 K": -187, "1000 K": -446}, "vibrational_entropy_J_per_K_mol_atoms": {"50 K": 6.4, "100 K": 15.6, "200 K": 29.4, "298 K": 38.5, "600 K": 55.4, "1000 K": 68.1}, "isochoric_heat_capacity_J_per_K_mol_atoms": {"50 K": 9.7, "100 K": 16.9, "200 K": 22.1, "298 K": 23.6, "600 K": 24.6, "1000 K": 24.8}, "isochoric_specific_heat_at_298_K_J_per_g_K": 0.28, "mean_on_site_force_constant_N_per_m": {"Ba": 65, "In": 154, "Se": 106, "S": 108}, "rms_displacement_along_one_axis_at_298_K_Å": {"Ba": 0.119, "In": 0.121, "Se": 0.12, "S": 0.118}, "rms_displacement_along_one_axis_at_0_K_Å": {"Ba": 0.042, "In": 0.043, "Se": 0.046, "S": 0.055}, "rms_displacement_by_axis_at_298_K_Å": {"Ba": {"a": 0.134, "b": 0.108, "c": 0.112}, "In": {"a": 0.093, "b": 0.134, "c": 0.132}, "Se": {"a": 0.115, "b": 0.134, "c": 0.109}, "S": {"a": 0.113, "b": 0.118, "c": 0.123}}}, "structure": {"cell": {"a": 6.68, "b": 11.146, "c": 11.118}, "sites": [["Ba", "4a", 0, 0, 0.25], ["In", "8l", 0.0035, 0.2711, 0], ["Se", "8k", 0.25, 0.25, 0.3236], ["S", "8l", 0.2212, 0.0834, 0]], "relaxed_in": "r²SCAN+rVV10", "starting_structure": "a calculated one, made by putting other elements into a structure from the Materials Project or the Crystallography Open Database and relaxing it with the learned potential PET-OMat"}, "ground_state": {"method": "r²SCAN+rVV10", "program": "dft", "energy_above_hull_meV_per_atom": 13, "magnetic_order": "none"}, "notes_on_the_results": {"notes": ["The optical frequencies at Γ are without the shift of the longitudinal modes, which takes none above the highest.", "The zone's boundary is listed only where a wave doubles the cell. The softest mode there has 37% of its kinetic energy on In, 29% on Ba and 24% on Se, and moves the atoms mostly along a. Ba moves furthest."]}, "run_times": {"this_property": ["r²SCAN+rVV10 single point (14 atoms, 64 k-points): 25 s on 4 vCPUs (AMD EPYC).", "r²SCAN+rVV10 single point, 58 runs: from 12 s (14 atoms, 64 k-points) to 35 s (28 atoms, 32 k-points) on 16 vCPUs (AMD EPYC), summing to 24 min.", "r²SCAN DFPT permittivity and Born charges with their ground state (14 atoms, 48 k-points, further k-points of its own for the field's response): 40 s on 16 vCPUs (AMD EPYC).", "phonopy, phonon spectrum and thermal properties from given force constants (14 atoms): 4 s on 4 vCPUs (Intel Xeon).", "phonopy, phonon density of states from given force constants (14 atoms): 2 s on 4 vCPUs (Intel Xeon).", "phonopy, phonon dispersion from given force constants (14 atoms): 2 s on 4 vCPUs (Intel Xeon).", "Together these used 6.5 vCPU-hours."]}}